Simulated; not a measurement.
{"formula": "Ba(H2S)(SH)2", "space_group": "Pmc2_1", "property": "relaxed structure and formation energy", "method": {"name": "r²SCAN+rVV10", "program": "dft", "known_error": "On layered crystals in our tests, it missed measured formation enthalpies by 0.08 eV per atom and volumes by 1.9% on average. Its competing phases and elements may have used any of our builds. Put on one zero, their energies agreed within 0.13 meV per atom in nine of ten, but about one magnetic run in fifty ended in another state."}, "notes": ["The hull is built from a list of measured and predicted phases of these elements, in the same method. Most of those were relaxed by a learned potential and then loosely by DFT, which in a few left the potential's cell as it was.", "The formation energy leaves out zero-point energy, which matters with so much hydrogen.", "A label such as H1 counts that element's sites, in the structure's order.", "The formation energy is relative to bcc Ba, H₂ molecules and orthorhombic S₈.", "Our list of phases has no other structure of this formula, so none was compared.", "The gap in r²SCAN+rVV10 is typically 20 to 30% too narrow, by our tests."], "values": {"formation_energy_eV_per_atom": -0.779, "energy_above_hull_meV_per_atom": 0, "cohesive_energy_eV_per_atom": 3.38, "band_gap_eV": 4.12, "gap_is_direct": true, "least_direct_gap_eV": 4.12, "density_g_per_cm3": 2.62, "volume_Å3_per_atom": 18.83, "magnetic_order": "none", "dimensions_of_bonding": 2, "is_polar": true, "nearest_neighbours_Å": {"H–S": 1.35, "Ba–S": 3.2}, "neighbours": {"Ba": "8 S at 3.20 to 3.33 Å", "H1": "1 S at 1.35 Å, facing 2 S at 3.21 Å (S–H···S 116°, beyond van der Waals contact)", "H2": "1 S at 1.35 Å, facing 1 S at 2.98 Å (S–H···S 179°)", "H3": "1 S at 1.38 Å, facing 1 S at 2.23 Å (S–H···S 170°)", "S1": "2 H at 1.38 Å (91° apart) and 2 Ba at 3.30 and 3.33 Å (Ba–S–Ba 90°)", "S2": "1 H at 1.35 Å and 4 Ba (2 at 3.28 and 2 at 3.29 Å)", "S3": "1 H at 1.35 Å and 2 Ba at 3.20 Å (Ba–S–Ba 90°)"}, "lowest_mixture_of_other_formulas": [{"formula": "Ba(SH)2", "space_group": "P2_1/c", "share_of_atoms": 0.625, "formation_energy_eV_per_atom": -1.134, "structure_is_from": "our own calculations"}, {"formula": "H2S", "space_group": "Pbcm", "share_of_atoms": 0.375, "formation_energy_eV_per_atom": -0.175, "structure_is_from": "the Materials Project"}], "energy_above_that_mixture_meV_per_atom": -5}, "structure": {"cell": {"a": 4.536, "b": 8.057, "c": 8.242}, "sites": [["Ba", "2a", 0, 0.1374, 0], ["H", "2b", 0.5, 0.197, 0.3488], ["H", "2b", 0.5, 0.471, 0.8446], ["H", "4c", 0.2173, 0.3704, 0.5777], ["S", "2a", 0, 0.2579, 0.6179], ["S", "2b", 0.5, 0.0475, 0.2757], ["S", "2b", 0.5, 0.4178, 0.9995]], "relaxed_in": "r²SCAN+rVV10", "before_relaxation": {"source": "a calculated one from the Open Quantum Materials Database", "space_group": "Pmc2_1", "cell": {"a": 4.573, "b": 7.98, "c": 8.204}, "sites": [["Ba", "2a", 0, 0.1405, 0], ["H", "2b", 0.5, 0.1998, 0.3528], ["H", "2b", 0.5, 0.4729, 0.837], ["H", "4c", 0.2171, 0.3717, 0.5715], ["S", "2a", 0, 0.2572, 0.6159], ["S", "2b", 0.5, 0.049, 0.276], ["S", "2b", 0.5, 0.4238, 0.9957]]}}, "notes_on_the_results": {"notes": ["DFT reaches this structure both by itself and after a learned potential has taken the relaxation's first steps. No distortion of lower symmetry was looked for, except any that an order of spins or orbitals brings, so the crystal may be unstable against one.", "Through its 8 S, Ba shares faces with 4 Ba, and corners with 4 Ba.", "The strongest bonds, judged by their lengths, form layers, and the shortest contact between those is H–S at 2.23 Å. Between atoms other than H it is S–S at 3.60 Å.", "No moments survive from a start with parallel spins.", "The band gap is direct, at Γ."]}, "run_times": {"relaxation_and_ground_state": ["The learned potential PET-MAD, first guess at the structure, which DFT may not use (16 atoms): 15 s on 4 vCPUs (Intel Xeon).", "r²SCAN+rVV10 single point, 2 runs (16 atoms, 45 k-points, spin-polarised): 14 to 17 s each on 4 vCPUs (Intel Xeon).", "r²SCAN+rVV10 relaxation, 2 runs (16 atoms): 6 s (128 k-points, 2 steps) and 12 s (45 k-points, 9 steps) on 16 vCPUs (AMD EPYC).", "r²SCAN+rVV10 relaxation, 2 runs (16 atoms, 24 k-points): 13 s (4 steps) and 17 s (6 steps) on 4 vCPUs (Intel Xeon).", "r²SCAN+rVV10 single point with band energies (16 atoms, 45 k-points, bands at 67 k-points): 7 s on 16 vCPUs (AMD EPYC).", "r²SCAN+rVV10 single point with band energies (16 atoms, 45 k-points, bands at 4 k-points): 9 s on 4 vCPUs (Intel Xeon).", "Together these used 12 vCPU-minutes."]}}